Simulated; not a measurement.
{"formula": "LiNi6Si6", "space_group": "P6/mmm", "property": "electric field gradients and quadrupole couplings", "method": {"name": "r²SCAN", "program": "our DFT code", "known_error": "In our tests on 74 crystals, 83 quadrupole couplings of various elements lay typically 10% from the measured ones, and within 25% four times in five, though small ones can be far off."}, "notes": ["The gradients are for atoms at rest. Vzz is the tensor's principal value of largest size. A coupling is the size of eQVzz/h, for the isotope's tabulated quadrupole moment Q (Stone, IAEA, INDC(NDS)-0833, 2021). A site's number counts its element's sites in the structure's order."], "caution": "Some of these results are doubtful; see the notes after them.", "values": {"sites": {"Li1": {"Vzz_1e21_V_per_m2": 0.0}, "Li2": {"Vzz_1e21_V_per_m2": 0.0}, "Ni1": {"Vzz_1e21_V_per_m2": -4.56, "asymmetry": 0.41, "isotope": "61Ni", "quadrupole_coupling_size_MHz": 17.9, "highest_NQR_line_MHz": 9.18}, "Ni2": {"Vzz_1e21_V_per_m2": -4.52, "asymmetry": 0.49, "isotope": "61Ni", "quadrupole_coupling_size_MHz": 17.7, "highest_NQR_line_MHz": 9.21}, "Si1": {"Vzz_1e21_V_per_m2": -3.55, "asymmetry": 0.0}, "Si2": {"Vzz_1e21_V_per_m2": -3.59, "asymmetry": 0.0}, "Si3": {"Vzz_1e21_V_per_m2": -5.7, "asymmetry": 0.25}, "Si4": {"Vzz_1e21_V_per_m2": -5.77, "asymmetry": 0.22}}}, "structure": {"cell": {"a": 8.374, "c": 7.529}, "sites": [["Li", "1a", 0, 0, 0], ["Li", "2d", "1/3", "2/3", 0.5], ["Ni", "6i", 0.5, 0, 0.2449], ["Ni", "12o", 0.1668, 0.3336, 0.252], ["Si", "2e", 0, 0, 0.3435], ["Si", "4h", "1/3", "2/3", 0.1568], ["Si", "6j", 0.3305, 0, 0], ["Si", "6k", 0.3367, 0, 0.5]], "relaxed_in": "r²SCAN", "starting_structure": "a measured one from the Crystallography Open Database"}, "ground_state": {"method": "r²SCAN", "program": "our DFT code", "energy_above_hull_meV_per_atom": 8, "magnetic_order": "none"}, "notes_on_the_results": {"notes": ["At Li1 and Li2, Vzz is under 0.005 in size, and is counted as zero.", "The gradient at Ni1 and Ni2 is less sure than the known error says. In our repeats of gradients over 0.3 × 10²¹ V/m² that passed our other checks, our DFT code's and VASP's sizes differed by over a quarter at 17 of 48 sites of Ni and 12 of 44 of Ir, against 4% of all others.", "At Ni1, Ni2, Si1, Si2, Si3 and Si4, a coarser mesh of k-points may change the gradient by up to a quarter, or by 0.04 × 10²¹ V/m² where it is small."]}, "run_times": {"this_property": ["Our DFT code, r²SCAN single point with electric field gradients, 2 runs (39 atoms): 13 s (252 k-points) and 18 s (150 k-points) on 16 vCPUs (AMD EPYC)."]}}